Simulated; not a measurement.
{"series": "Loss of hfac from M(hfac) as a radical, in the gas", "what_changes": "the central atom, M", "about": "These values are gathered from the members' own records, and the series may have further members that aren't given here. A pair of members is compared in the methods that have both. The methods disagree on it if two put it in opposite orders, each by more than any stated margin, and it's otherwise too close to tell if one is within that margin. Signs are counted likewise. A percentage is null where the mean size is within the margin. Agreement between methods doesn't show that they're right.", "quantities": [{"quantity": "the reaction's enthalpy at 298 K, in kJ/mol", "methods_and_checks": [{"for": ["Li(hfac)", "Ga(hfac)", "In(hfac)"], "about": "Single points, in Gaussian bases, on PBE0-D3(BJ) structures, with shared vibrational and spin–orbit terms. CCSD(T) is in a triple-zeta basis, with MP2's correction to quadruple zeta. A member may never have been made. The check that follows covers only the members that are marked as within it. On 36 measured main-group bond enthalpies (nearly all to H, halogens or alkyls, and none of them to Ga or In), ωB97M-V is off by a mean of 10 kJ/mol (3.1%), and passes the marks that were set beforehand."}, {"for": ["Cu(hfac)", "Ag(hfac)"], "about": "Single points, in Gaussian bases, on PBE0-D3(BJ) structures, with shared vibrational and spin–orbit terms. CCSD(T) is in a triple-zeta basis, with MP2's correction to quadruple zeta. A member may never have been made. The check that follows covers only the members that are marked as within it. On 30 measured transition metals' bond enthalpies (nearly all to F, Cl or methyl, and none of them to Zr or Hf), ωB97M-V is off by a mean of 18 kJ/mol (4.8%), and passes the marks that were set beforehand."}], "members": [{"member": "Li(hfac)", "ωB97M-V": 534.3, "PBE0-D3(BJ)": 518.5, "r²SCAN-D4": 522.4, "ωB97M(2)": 526.5, "CCSD(T)": 529.7}, {"member": "Cu(hfac)", "note": "The DFT code warned of Cu in CCSD(T) (reference not lowest), so that method's value is less sure.", "ωB97M-V": 368.4, "PBE0-D3(BJ)": 353.4, "r²SCAN-D4": 377.0, "ωB97M(2)": 381.5, "CCSD(T)": 388.1}, {"member": "Ag(hfac)", "ωB97M-V": 295.6, "PBE0-D3(BJ)": 270.4, "r²SCAN-D4": 277.7, "ωB97M(2)": 288.6, "CCSD(T)": 282.4}, {"member": "Ga(hfac)", "ωB97M-V": 442.1, "PBE0-D3(BJ)": 439.5, "r²SCAN-D4": 445.4, "ωB97M(2)": 448.9, "CCSD(T)": 440.7}, {"member": "In(hfac)", "note": "In has a degenerate ground state, whose spin–orbit lowering (about 19 kJ/mol to first order) is treated only roughly, and may be missed in part or wholly. Every method shares that error.", "ωB97M-V": 409.0, "PBE0-D3(BJ)": 405.7, "r²SCAN-D4": 412.8, "ωB97M(2)": 415.1, "CCSD(T)": 409.2}], "agreement": {"margin": 4.0, "all methods": {"on_each_member's_sign": {"agree": 5, "disagree": 0}, "on_each_pair's_order": {"agree": 10, "disagree": 0}}, "PBE0-D3(BJ) against ωB97M-V": {"on_each_member's_sign": {"agree": 5, "disagree": 0}, "on_each_pair's_order": {"agree": 10, "disagree": 0}, "mean_difference": -12.4, "mean_absolute_difference_as_percent_of_the_mean_size": 3.0, "mean_absolute_difference_in_changes_between_members_as_percent_of_their_mean_size": 10.5}, "r²SCAN-D4 against ωB97M-V": {"on_each_member's_sign": {"agree": 5, "disagree": 0}, "on_each_pair's_order": {"agree": 10, "disagree": 0}, "mean_difference": -2.82, "mean_absolute_difference_as_percent_of_the_mean_size": 2.2, "mean_absolute_difference_in_changes_between_members_as_percent_of_their_mean_size": 12.5}, "ωB97M(2) against ωB97M-V": {"on_each_member's_sign": {"agree": 5, "disagree": 0}, "on_each_pair's_order": {"agree": 10, "disagree": 0}, "mean_difference": 2.24, "mean_absolute_difference_as_percent_of_the_mean_size": 2.0, "mean_absolute_difference_in_changes_between_members_as_percent_of_their_mean_size": 10.1}, "CCSD(T) against ωB97M-V": {"on_each_member's_sign": {"agree": 5, "disagree": 0}, "on_each_pair's_order": {"agree": 10, "disagree": 0}, "mean_difference": 0.14, "mean_absolute_difference_as_percent_of_the_mean_size": 1.9, "mean_absolute_difference_in_changes_between_members_as_percent_of_their_mean_size": 12.8}}}]}